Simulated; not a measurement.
{"formula": "C5H8O4", "space_group": "C2/c", "property": "electric field gradients and quadrupole couplings", "method": {"name": "r²SCAN+rVV10", "program": "dft", "known_error": "In our tests on 74 crystals, 83 quadrupole couplings of various elements lay typically 10% from the measured ones, and within 25% four times in five, though small ones can be far off."}, "notes": ["The gradients are for atoms at rest. Vzz is the tensor's principal value of largest size. A coupling is the size of eQVzz/h, for the isotope's tabulated quadrupole moment Q (Stone, IAEA, INDC(NDS)-0833, 2021). A site's number counts its element's sites in the structure's order.", "Our tests had no ²H. Where water or a CH₃, NH₃ or NH₄ group turns, a measured coupling is an average, and can be far smaller.", "The remaining notes are on the crystal's structure and ground state.", "In a crystal of molecules, the gap in r²SCAN+rVV10 was typically 35 to 45% narrower than by G₀W₀ in our tests."], "caution": "Some of these results are doubtful; see the notes after them.", "values": {"sites": {"C1": {"Vzz_1e21_V_per_m2": -0.87, "asymmetry": 0.86}, "C2": {"Vzz_1e21_V_per_m2": 0.87, "asymmetry": 0.57}, "C3": {"Vzz_1e21_V_per_m2": 4.2, "asymmetry": 0.84}, "H1": {"Vzz_1e21_V_per_m2": 2.73, "asymmetry": 0.01, "isotope": "2H", "quadrupole_coupling_size_MHz": 0.188, "highest_NQR_line_MHz": 0.142}, "H2": {"Vzz_1e21_V_per_m2": 2.59, "asymmetry": 0.05, "isotope": "2H", "quadrupole_coupling_size_MHz": 0.179, "highest_NQR_line_MHz": 0.137}, "H3": {"Vzz_1e21_V_per_m2": 2.79, "asymmetry": 0.05, "isotope": "2H", "quadrupole_coupling_size_MHz": 0.193, "highest_NQR_line_MHz": 0.147}, "H4": {"Vzz_1e21_V_per_m2": 2.33, "asymmetry": 0.16, "isotope": "2H", "quadrupole_coupling_size_MHz": 0.161, "highest_NQR_line_MHz": 0.127}, "O1": {"Vzz_1e21_V_per_m2": -12.9, "asymmetry": 0.35, "Vzz_axis": "at 87° to its shortest bond (to C)", "isotope": "17O", "quadrupole_coupling_size_MHz": 7.97, "highest_NQR_line_MHz": 2.33}, "O2": {"Vzz_1e21_V_per_m2": 12.4, "asymmetry": 0.21, "Vzz_axis": "at 45° to the line to its nearest atom, an H", "isotope": "17O", "quadrupole_coupling_size_MHz": 7.7, "highest_NQR_line_MHz": 2.29}}}, "structure": {"cell": {"a": 12.894, "b": 4.631, "c": 9.33, "beta": 100.76}, "sites": [["C", "4e", 0, 0.1436, 0.25], ["C", "8f", 0.0801, 0.049, 0.6956], ["C", "8f", 0.1547, 0.0961, 0.1142], ["H", "8f", 0.0394, 0.2845, 0.3376], ["H", "8f", 0.0395, 0.2122, 0.6197], ["H", "8f", 0.1261, 0.1732, 0.7846], ["H", "8f", 0.2147, 0.4626, 0.953], ["O", "8f", 0.1352, 0.3251, 0.0475], ["O", "8f", 0.2414, 0.0537, 0.614]], "relaxed_in": "r²SCAN+rVV10", "starting_structure": "a measured one from the Crystallography Open Database"}, "ground_state": {"method": "r²SCAN+rVV10", "program": "dft", "energy_above_hull_meV_per_atom": 118, "magnetic_order": "none"}, "notes_on_the_results": {"notes": ["By Löwdin's projections, O1's p orbital along the axis of Vzz holds 1.80 electrons, and the two across it 1.50 each on average; O2's p orbital along the axis of Vzz holds 1.36 electrons, and the two across it 1.73 each on average. These counts move charge from anions to cations, so they compare only between sites with like neighbours, and to about 0.03 electron. In our tests such counts followed large changes of a gradient, but not always those of about 10%.", "Where the asymmetry is near 1, Vzz's sign and axis say little.", "The remaining notes are on the crystal's structure and ground state.", "Its volume ends 12% smaller and its cell's c ends 7% shorter than in the measured structure from which it began. The calculation leaves out thermal and zero-point expansion."]}, "run_times": {"this_property": ["r²SCAN+rVV10 single point with electric field gradients (34 atoms, 162 k-points): 8 s on 16 vCPUs (AMD EPYC).", "r²SCAN+rVV10 single point (34 atoms, 162 k-points): 11 s on 16 vCPUs (AMD EPYC).", "Together these used 5.1 vCPU-minutes."]}}